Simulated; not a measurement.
{"formula": "Ba2Ag5AmS6", "space_group": "C2/m", "property": "plasma frequency and Fermi velocity", "method": {"name": "r²SCAN", "program": "The DFT code and BoltzTraP2 26.3.1", "known_error": "In our tests on 28 metals, its plasma frequencies missed the measured ones by 13% in the median and were mostly too high, most of all in the magnets Fe and FeSn, at 1.7 and 2.6 times the measured."}, "notes": ["BoltzTraP2 interpolated the bands from 481 irreducible k-points. The sums over the Fermi surface are at 300 K, without spin–orbit coupling. The plasma frequency is Drude's, unscreened. All electrons are taken to have one mean free path λ, which isn't calculated. Correlations that make electrons heavier are left out.", "In reality an actinide's 5f bands are much changed by spin–orbit coupling and by correlation, which are left out, so these figures are only a rough guide wherever those bands reach the Fermi level.", "These are the figures of the magnetic order that is given, and can change much with that order.", "The remaining notes are on the crystal's structure and ground state.", "Nearly all the compounds of Am from which the hull is built are copies of like elements' compounds, so a missing competing phase is likelier than usual.", "A partly filled 5f shell has several states in r²SCAN, and a calculation can end in one that is up to 0.1 eV per atom above the lowest, with another gap and another ranking of the magnetic orders. In our tests against measurement, r²SCAN bound trivalent americium too weakly, by about 0.8 eV for each Am atom, and tetravalent by 0.4. So it can make americium divalent where it really isn't.", "The ground state's moments on americium are the spins alone, without the orbital moments that spin–orbit coupling brings. In trivalent americium, the usual kind, the orbital moment cancels the spin, so americium may really have no moment.", "r²SCAN puts the filled 5f levels of americium too high and the empty ones too low, which can close a gap, and then makes its magnetic order unreliable.", "r²SCAN can give a metal moments that are too large, or that the real one lacks, and can choose the wrong order."], "caution": "Some of these results are doubtful; see the notes after them.", "structure": {"cell": {"a": 13.995, "b": 4.229, "c": 11.181, "beta": 94.63}, "sites": [["Ag", "2a", 0, 0, 0], ["Ag", "4i", 0.0192, 0, 0.2542], ["Ag", "4i", 0.3556, 0, 0.0389], ["Ba", "4i", 0.2525, 0, 0.705], ["Am", "2d", 0, 0.5, 0.5], ["S", "4i", 0.1279, 0, 0.452], ["S", "4i", 0.1581, 0, 0.1], ["S", "4i", 0.4131, 0, 0.263]], "relaxed_in": "r²SCAN", "starting_structure": "a guess, made by putting other elements into another crystal's structure, with its cell estimated from like compounds, by learned potentials and a fit to DFT's volumes"}, "values": {"plasma_frequency_eV": 0.46, "rms_fermi_velocity_1e5_m_per_s": 1.13, "resistivity_times_mean_free_path_1e-16_ohm_m2": 319, "lowest_plasma_frequency_eV": 0.27, "highest_plasma_frequency_eV": 0.66, "resistivity_times_mean_free_path_along_best_axis_1e-16_ohm_m2": 179, "resistivity_times_mean_free_path_along_worst_axis_1e-16_ohm_m2": 617, "spin_polarisation_of_current_percent": 100}, "ground_state": {"method": "r²SCAN", "program": "dft", "energy_above_hull_meV_per_atom": 0, "magnetic_order": "ferromagnetic", "kind_of_order_is_decided_in_this_method": false}, "notes_on_the_results": {"notes": ["The plasma frequency is 0.66 eV along b, 0.36 at 2° from a and 0.27 at 2° from the normal to the ab plane, with a root mean square of 0.46.", "The resistivity times λ is 179 × 10⁻¹⁶ Ω m² along b, 457 along a and 617 normal to the ab plane, with a harmonic mean of 319.", "The mean plasma frequency is 0.46 eV for the majority spin and 0.00 eV for the minority spin, which add in squares. In these sums the two spins have 0.15 and 0.00 states per eV and atom. With one relaxation time, the current's spin polarisation is 100%, in favour of the majority spin.", "In this method it has few carriers, whose number rests on a slight overlap of the bands, so these figures are only rough.", "The remaining notes are on the crystal's structure and ground state.", "The magnetic order is undecided, since the lowest states are too close to rank with confidence.", "The ground state's bands, in r²SCAN, touch or overlap only slightly, and that functional can close a real gap.", "Spin–orbit coupling takes the ground state's density of states at the Fermi level from 0.15 to 0.18 per eV per atom."]}, "run_times": {"this_property": ["r²SCAN single point with band energies, 6 runs (14 atoms, 320 k-points, spin-polarised): from 75 s (bands at 181 k-points) to 4.7 min (bands at 320 k-points) on 16 vCPUs, summing to 16 min.", "BoltzTraP2, band interpolation and Boltzmann transport, 3 runs (14 atoms, 5 bands): from 2 s (181 irreducible k-points) to 3 s (481 irreducible k-points) on 4 vCPUs (AMD EPYC), summing to 8 s.", "Together these used 4.1 vCPU-hours."]}}